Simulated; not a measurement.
{"formula": "Si", "space_group": "Fd-3m", "property": "point defect", "of": {"defect": "Na on Si's site"}, "method": {"name": "HSE06 supercell at one k-point, with the atoms relaxed from where r²SCAN left them after a search in PBEsol, and corrected for its size, with r²SCAN's changes of energy in a larger supercell of 128 atoms", "program": "VASP 6.6.1, with our DFT code for the band gap and the permittivities, our DFT code for the step to the valence-band top, and pydefect 0.10.1 for the correction", "known_error": "This sort of defect wasn't checked systematically, but donors' levels deeper than 0.1 eV were 0.3 eV from measured ones on average, and anion vacancies' 0.5 eV; those tests had no larger supercell and no relaxation in the hybrid. This method failed a later check on impurities of many sorts, though it would have passed without the cases in Ge. It missed 11 of 52 measured levels, and we allowed at most a fifth. With each missed one put at a band edge, it was off by 17% of the gap on average, and a guess of mid-gap by 24%. That leaves out 54 more, which it hadn't settled or hadn't been run for. Of the 33 in hosts other than Ge it missed 2, and was off by 9%, against that guess's 24%. Any check of this hybrid's levels against measurement, here or in the notes, used r²SCAN's step from the supercell's highest filled level to the valence-band top. None was repeated with the hybrid's own step, which is used here. That step is calculated in our DFT code, and is taken to be the same in VASP."}, "notes": ["Only the nearest neighbours are listed, so longer bonds may be left out."], "caution": "Some of these results are doubtful; see the notes after them.", "structure": {"origin_choice": 2, "cell": {"a": 5.444}, "sites": [["Si", "8a", 0.125, 0.125, 0.125]], "relaxed_in": "r²SCAN", "starting_structure": "a measured one from the Crystallography Open Database"}, "values": {"host_band_gap_eV": 1.15, "stable_charges": null, "transition_levels": [{"charges": "+1/0", "above_valence_band_eV": 0.41, "below_conduction_band_eV": 0.74}, {"charges": "0/-2", "above_valence_band_eV": null, "below_conduction_band_eV": null}], "capture_of_a_carrier": {"charge_before": 1, "captures": "electron", "zero_phonon_line_eV": 0.74, "relaxation_energy_eV": 0.07, "mean_phonon_energy_meV": null, "huang_rhys_factor": null, "classical_barrier_to_nonradiative_capture_eV": null, "emission_peak_if_radiative_eV": 0.66, "emission_width_at_300_K_eV": 0.14}}, "measured": ["Measured on Si (Fd-3m): defect level below the conduction band 0.0315 eV (for Na, donor, electrical)."], "ground_state": {"method": "r²SCAN", "program": "our DFT code", "energy_above_hull_meV_per_atom": 0, "magnetic_order": "none"}, "notes_on_the_results": {"notes": ["Charges from +1 to −3 were calculated, in a supercell of 54 atoms whose images lie 11.5 Å apart. There, at one mean-value k-point, away from Γ, VASP relaxed 18 defect structures with PBEsol, and then, with r²SCAN, the best at each charge that the defect held. A relaxation stops, often at its first step in the second functional, once it is predicted to gain under 4 meV more in the first or 8 meV in the second, and that gain is counted. One that runs out of steps may have up to 50 meV left. The size correction (after Kumagai and Oba) uses a static permittivity of 11.7.", "VASP then relaxed the perfect cell and five of the defect's structures in HSE06, on the same lattice. The perfect cell's atoms hardly moved. The valence-band top is the perfect cell's highest level, moved by HSE06's own step from its k-point to the true top, and the gap of 1.1 eV is HSE06's by our DFT code. The step from the perfect cell's highest filled level to the valence-band top is 0.23 eV, by two HSE06 runs in our DFT code on r²SCAN's structures: the perfect supercell at its one k-point, and the crystal's own cell on a k-mesh. Having only one k-point shifts that level, usually downwards through the exact exchange, and counting the step from it cancels that error.", "At a charge of −1 it was run only without spin, between two states that have spin. So a lower state there may have been missed, and the level that skips it isn't settled.", "With r²SCAN, VASP also relaxed the states that are stable or nearly so in a larger supercell, of 128 atoms whose images lie 15.4 Å apart, and corrected them likewise. That changed their energies by +0.32 eV at +1, +0.19 eV at 0, +0.32 eV at −1 and +0.03 eV at −2. HSE06 wasn't run in that cell, and its energies at those charges are given the same changes. A still larger cell might move a level by up to as much again, either way.", "As the Fermi level rises through the gap, the defect's charge seems to go from +1 to 0, then −2. (+1/0) lies 0.41 eV above the valence-band top and 0.74 eV below the conduction-band bottom. (0/−2) isn't settled, and came out 0.95 eV above the valence-band top and 0.19 eV below the conduction-band bottom. It takes more than one electron at once, but there the charge −1 lies 0.02 eV higher, so near that a negative U isn't shown.", "Counting from the valence-band top, the study from r²SCAN's energies, in the same gap, has (+1/0) at 0.48 eV; (0/−1) at 1.01 eV; (−1/−2) at 1.05 eV.", "At a charge of −2, with one unpaired electron and 44% of the atoms' spin on one Si, it has 7 Si at 2.67 to 3.23 Å, where Si had 4 Si at 2.36 Å, and lies 1.1 Å off the site, and one Si atom has moved 1.4 Å away from the defect's site. At a charge of 0, with one unpaired electron and 51% of the atoms' spin on two Si, it has 5 Si at 2.67 to 3.25 Å, where Si had 4 Si at 2.36 Å, and lies 0.9 Å off the site, and one Si atom has moved 0.9 Å away from the defect's site. At a charge of +1, it has 4 Si at 2.66 to 2.87 Å, where Si had 4 Si at 2.36 Å, and lies 0.9 Å off the site, and 2 Si atoms have moved 0.7 Å away from the defect's site.", "The defect's own relaxation in HSE06 gained 0.01 eV at +1, 0.04 eV at 0, 0.02 eV at −1, 0.01 eV at −2 and 0.01 eV at −3.", "At a charge of +1 the defect can capture an electron from the conduction-band bottom, which frees 0.74 eV. The atoms then move, by 2.3 amu^½ Å in mass-weighted distance, and give 0.07 eV to phonons, so the emission peaks at 0.66 eV. They relax too little within the cell for the phonons' energy to be told from noise, but by a classical estimate the band is 0.14 eV wide at half its height at 300 K. As it came, that energy is 42 meV, for a Huang–Rhys factor of 1.7, which is only for information. The two states' parabolas cross 1.5 eV up, which is the classical barrier to capture without light. Any error in HSE06's gap passes into these energies. With so little relaxation the barrier can't be told from noise either. In our one test, HSE06 put the emission of C in GaN 0.6 eV too low.", "That near the conduction-band bottom, and at so high a charge, (0/−2) may not lie in the gap at all, given the error of the correction for the cell's size.", "In r²SCAN another spin lay about as low at a charge of +1 and −1. The hybrid wasn't run with that spin, so such a charge may be more stable than it seems here.", "This defect has no settled list of stable charges in HSE06 or DD-RSH-CAM, so the functionals aren't compared on those, or on whether it has donor or acceptor levels. The one level that can be compared is (+1/0): r²SCAN, HSE06 and DD-RSH-CAM put it 42%, 36% and 39% of the way up their gaps, and differ by 6% of the gap. Levels that aren't settled in HSE06 or DD-RSH-CAM are left out of this comparison, and the functionals may differ more on those. These results aren't independent: each hybrid starts from r²SCAN's structures and spins and tries no other charge, and r²SCAN takes HSE06's band edges.", "The remaining notes are on the crystal's structure and ground state.", "At its size, the gap in r²SCAN is typically 20 to 40% too narrow, by our tests, and can be under half the real one."]}, "run_times": {"this_property": ["Our DFT code, r²SCAN single point (2 atoms, 6×6×6 k-mesh): 5 s on 4 vCPUs (Intel Xeon).", "Our DFT code, HSE06 single point with band energies (2 atoms, 7×7×7 k-mesh, bands at 3 k-points): 4 s on 16 vCPUs (Intel Xeon).", "Our DFT code, r²SCAN single point with band energies (2 atoms, 432 k-points, bands at 4 k-points): 5 s on 4 vCPUs (Intel Xeon).", "Our DFT code, r²SCAN DFPT Γ-point phonons, permittivity and Born charges with their ground state (2 atoms, 7×7×7 k-mesh, 12×12×12 k-mesh for the density and further k-points of its own for the field's response): 14 s on 4 vCPUs (Intel Xeon).", "pydefect, finite-size charge corrections, 29 runs: 2 s each on 4 vCPUs (Intel Xeon), summing to 58 s.", "Our DFT code, HSE06 single point of the perfect supercell for the step to the valence-band top (54 atoms, 1 k-point): 16 s on 16 vCPUs (Intel Xeon).", "Our DFT code, HSE06 single point with band edges for the step to the valence-band top (2 atoms, 576 k-points): 12 s on 16 vCPUs (Intel Xeon).", "Its runs, timed or not, include those on the perfect crystal, and the semilocal search for the defect's structures."]}}